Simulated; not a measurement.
{"formula": "TlSe", "space_group": "I4/mcm", "property": "the band gap in the modified Becke–Johnson potential, a semilocal stand-in for a hybrid", "method": {"name": "the mBJ potential, starting from the crystal as relaxed in r²SCAN+rVV10", "program": "VASP 6.6.1", "run_in": "mBJ", "in_general": "Tran and Blaha's potential (2009) is made for gaps. It is self-consistent on the ground state's structure and magnetic order, without spin–orbit coupling. In our tests against measured gaps, it erred by 0.2 eV without bias for 29 common s–p semiconductors, where r²SCAN was 0.55 too low. mBJ averaged 0.7 too low for wide-gap insulators, 0.4 for empty d shells and 1.3 for copper(I). Open d shells can be far off. VASP gives the potential and its levels, and our own scripts find the band edges.", "caveats": ["The authors of mBJ fitted its two parameters to the measured band gaps of 23 solids, and this crystal may have been among them."]}, "values": {"band_gap_in_mBJ_in_eV": 0.32, "excess_of_the_least_direct_gap_over_the_band_gap_in_mBJ_in_eV": 0.7}, "structure": {"cell": {"a": 8.023, "c": 7.027}, "sites": [["Tl", "4a", 0, 0, 0.25], ["Tl", "4b", 0, 0.5, 0.25], ["Se", "8h", 0.1802, 0.6802, 0]], "relaxed_in": "r²SCAN+rVV10", "starting_structure": "a measured one from the Crystallography Open Database"}, "notes_on_the_results": {"notes": ["Band gap in mBJ, by VASP, on the structure that r²SCAN+rVV10 gave: 0.32 eV, indirect, from the zone-boundary point k = (1, 0, 0) to a point near k = (0.5, 0.5, 0.26). The least direct gap is 1.02 eV, at a point near k = (0, 0, 0.84). Here k is in the reciprocal axes of the conventional cell.", "The potential's strength c, which follows from the cell's mean of |∇ρ|/ρ, is 1.25. Becke and Johnson's own potential has c = 1.", "Band gap in r²SCAN+rVV10 itself, by our DFT code in the ground state: 0.14 eV, indirect, from the zone-boundary point k = (1, 0, 0) to a point near k = (0.5, 0.5, 0.26)."]}, "run_times": {"this_calculation": ["VASP, mBJ ground state and band-edge search (8 atoms, 5×5×5 k-mesh): 2.3 min on 16 vCPUs (AMD EPYC)."]}}